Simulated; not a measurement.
{"formula": "Mg2PdAl", "space_group": "P6_3/mmc", "property": "orbital make-up of the electronic states", "method": {"name": "r²SCAN, with Löwdin's projections of the states", "program": "our DFT code", "known_error": "In our tests on 61 crystals, our DFT code and VASP agreed within 0.05 eV on a centre and 1 point on a share nine times in ten, but another choice of orbitals often changes a share by 10 to 60% of itself, and typically moves a centre by 0.1 eV, or by 0.3 for an early metal's d and 0.7 for a metal's p."}, "notes": ["Our DFT code projects the states on free atoms' orbitals, made orthogonal by Löwdin's method, and our own script averages over energy, so counts and shares are approximate.", "A shell's centre is the mean energy of the middle 80% of its filled states, over all its element's atoms, and its marks are the means around their 10% and 90% points. Its count includes its share of the bonds, so a formally empty shell has one too.", "Energies are from the Fermi level, and states are counted down to −12 eV, or −17 for Al 3p. A shell may have gaps between its marks, so its centre is a mean and needn't be a level. Weight in a distant band can pull a mark far out, and the centre too.", "Densities of states are of both spins, and are converged to about 5%, except beside narrow peaks and in dips. Those at the Fermi level are averaged over about 0.1 eV, so beside a steep edge they take in its tail.", "The rest of the states lies in shells that aren't named, such as most elements' outer s, or in no orbital, as between the atoms. Most metals' empty p shells aren't projected on, so their neighbours' counts and shares take in part of that weight."], "values": {"filled_shells": {"Pd 4d": {"electrons_per_atom": 9.5, "centre_eV": -3.74, "lower_mark_eV": -4.7, "upper_mark_eV": -2.7}, "Al 3p": {"electrons_per_atom": 2.9, "centre_eV": -2.6, "lower_mark_eV": -5.4, "upper_mark_eV": -0.4}}, "states_at_the_fermi_level_per_eV_per_atom": 0.28, "mean_states_per_eV_per_atom_in_ranges_from_the_fermi_level": {"−1.5 to 0 eV": 0.4, "−0.3 to 0 eV": 0.34, "0 to 0.3 eV": 0.24, "0 to 1.5 eV": 0.22}, "shares_at_the_fermi_level_percent": {"Al 3p": 56, "Pd 4d": 9, "the rest": 35}, "states_at_the_fermi_level_per_eV_per_atom_of_its_element": {"Pd 4d": 0.1, "Al 3p": 0.64}}, "structure": {"cell": {"a": 4.382, "c": 8.664}, "sites": [["Mg", "4f", "1/3", "2/3", 0.5816], ["Pd", "2c", "1/3", "2/3", 0.25], ["Al", "2b", 0, 0, 0.25]], "relaxed_in": "r²SCAN", "starting_structure": "a calculated one from the Open Quantum Materials Database"}, "ground_state": {"method": "r²SCAN", "program": "our DFT code", "energy_above_hull_meV_per_atom": 3, "magnetic_order": "none"}, "notes_on_the_results": {"notes": ["Within 1.5 eV of the Fermi level the density of states, per eV and atom and averaged over about 0.1 eV, is highest (0.48) at −0.65 eV. Within 1.5 eV of the Fermi level it is lowest (0.17) at +0.75 eV."]}, "run_times": {"this_property": ["Our DFT code, r²SCAN single point with density of states (8 atoms, 324 k-points, 2,312-point k-mesh for the density of states): 30 s on 4 vCPUs (AMD EPYC)."]}}